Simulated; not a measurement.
{"formula": "SrPt2In4", "space_group": "Pnma", "property": "orbital make-up of the electronic states", "method": {"name": "r²SCAN, with Löwdin's projections of the states", "program": "our DFT code", "known_error": "In our tests on 61 crystals, our DFT code and VASP agreed within 0.05 eV on a centre and 1 point on a share nine times in ten, but another choice of orbitals often changes a share by 10 to 60% of itself, and typically moves a centre by 0.1 eV, or by 0.3 for an early metal's d and 0.7 for a metal's p."}, "notes": ["Our DFT code projects the states on free atoms' orbitals, made orthogonal by Löwdin's method, and our own script averages over energy, so counts and shares are approximate.", "A shell's centre is the mean energy of the middle 80% of its filled states, over all its element's atoms, and its marks are the means around their 10% and 90% points. Its count includes its share of the bonds, so a formally empty shell has one too.", "Energies are from the Fermi level, and states are counted down to −12 eV, or −17 for In 5s and In 5p. A shell may have gaps between its marks, so its centre is a mean and needn't be a level. Weight in a distant band can pull a mark far out, and the centre too.", "Densities of states are of both spins, and are converged to about 5%, except beside narrow peaks and in dips. Those at the Fermi level are averaged over about 0.1 eV, so beside a steep edge they take in its tail.", "The rest of the states lies in shells that aren't named, such as most elements' outer s, or in no orbital, as between the atoms. Most metals' empty p shells aren't projected on, so their neighbours' counts and shares take in part of that weight.", "The empty d shell of Sr is projected on for the shares, and not for the counts.", "The d shell of Sr is wide enough to take in part of the neighbours' states, so its weight at the Fermi level can be too high.", "These states are calculated without spin–orbit coupling, which would split In 5p and Pt 5d."], "values": {"filled_shells": {"Pt 5d": {"electrons_per_atom": 9.1, "centre_eV": -3.25, "lower_mark_eV": -4.6, "upper_mark_eV": -2.0}, "In 5s": {"electrons_per_atom": 1.2, "centre_eV": -5.62, "lower_mark_eV": -8.4, "upper_mark_eV": -1.5}, "In 5p": {"electrons_per_atom": 2.1, "centre_eV": -3.11, "lower_mark_eV": -7.0, "upper_mark_eV": -0.4}}, "states_at_the_fermi_level_per_eV_per_atom": 0.4, "mean_states_per_eV_per_atom_in_ranges_from_the_fermi_level": {"−1.5 to 0 eV": 0.44, "−0.3 to 0 eV": 0.44, "0 to 0.3 eV": 0.41, "0 to 1.5 eV": 0.31}, "shares_at_the_fermi_level_percent": {"In 5p": 52, "Pt 5d": 16, "Sr 4d": 15, "In 5s": 10, "the rest": 7}, "states_at_the_fermi_level_per_eV_per_atom_of_its_element": {"Sr 4d": 0.43, "Pt 5d": 0.22, "In 5s": 0.073, "In 5p": 0.37}}, "structure": {"cell": {"a": 18.563, "b": 4.612, "c": 7.307}, "sites": [["Sr", "4c", 0.1412, 0.25, 0.0268], ["Pt", "4c", 0.2167, 0.25, 0.535], ["Pt", "4c", 0.4618, 0.25, 0.7515], ["In", "4c", 0.0696, 0.25, 0.4895], ["In", "4c", 0.3083, 0.25, 0.2359], ["In", "4c", 0.3143, 0.25, 0.8283], ["In", "4c", 0.4657, 0.25, 0.3513]], "relaxed_in": "r²SCAN", "starting_structure": "a calculated one from the Alexandria database"}, "ground_state": {"method": "r²SCAN", "program": "our DFT code", "energy_above_hull_meV_per_atom": 20, "magnetic_order": "none"}, "notes_on_the_results": {"notes": ["Within 1.5 eV of the Fermi level the density of states, per eV and atom and averaged over about 0.1 eV, is highest (0.49) at −0.55 eV. Within 1.5 eV of the Fermi level it is lowest (0.22) at +1.20 eV."]}, "run_times": {"this_property": ["Our DFT code, r²SCAN single point with density of states, 2 runs (28 atoms, 120 k-points, 504-point k-mesh for the density of states): 3.4 to 3.6 min each on 16 vCPUs (Intel Xeon).", "Of these, the runs added for the analysis of the shells (methods run: r²SCAN) used 54 vCPU-minutes.", "Of these, the runs added for the analysis of the Fermi level (methods run: r²SCAN) used 58 vCPU-minutes.", "A calculation may also rest on runs that weren't added for it."]}}